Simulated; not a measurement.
{"formula": "TlPuBr6", "space_group": "R-3", "property": "refractive index and optical absorption", "method": {"name": "r²SCAN+rVV10 by independent particles, moved to HSE06's gap, without excitons, local fields, phonons or spin–orbit coupling", "program": "dft", "known_error": "We have no test on magnets, and in our tests on 54 other crystals with direct gaps over 1.2 eV, it missed the refractive index measured below the gap by 3% on average."}, "notes": ["In a magnet one shift for all transitions is crude, and those within an ion's own shell, which colour many such crystals, are missing. With Tl and Pu, spin–orbit coupling could lower the edge by anything from almost nothing to about 1.2 eV, and no value from this spectrum is corrected for that. If p, d or f levels of Tl and Pu form a band edge, spin–orbit coupling mixes them, which can brighten a weak or forbidden transition, though not one that parity forbids, and can shrink the spread between polarisations. r²SCAN+rVV10 misplaces the f levels of Pu, so the transitions from or to them are unreliable.", "Spin–orbit coupling, which is left out, splits a partly filled f shell, and may change the gap and this spectrum markedly.", "The onsets share the error of HSE06's gap. We have no test on such magnets, and in our tests on four magnetic dioxides of actinides HSE06 missed the measured gap by 0.3 eV on average.", "The remaining notes are on the crystal's structure and ground state.", "A partly filled 5f shell has several states in r²SCAN, and a calculation can end in one that is up to 0.1 eV per atom above the lowest, with another gap and another ranking of the magnetic orders. An order of the 5f electrons can distort a crystal far more here than it really does: in our tests it strained a cubic one by 3.5%.", "r²SCAN puts the filled 5f levels of plutonium too high and the empty ones too low, so the real gap may be much wider than r²SCAN's, as it was by 1.5 to 2 eV in our tests of three dioxides.", "r²SCAN+rVV10 can choose the wrong magnetic order, or give one to a crystal that really has none."], "caution": "Some of these results are doubtful; see the notes after them.", "structure": {"cell": {"a": 10.091, "c": 8.937}, "sites": [["Tl", "3a", 0, 0, 0], ["Pu", "3b", 0, 0, 0.5], ["Br", "18f", 0.0542, 0.2351, 0.6779]], "relaxed_in": "r²SCAN+rVV10", "starting_structure": "a calculated one from the Alexandria database"}, "values": {"refractive_index_at_long_wavelengths": 2.39, "electronic_permittivity": 5.71, "refractive_index_at_589_nm": 2.38, "refractive_index_at_589_nm_by_polarisation": {"across c": 2.28, "along c": 2.57}, "birefringence_at_long_wavelengths": 0.114, "birefringence_at_589_nm": 0.412, "abbe_number": null, "onset_of_direct_absorption_at_1_per_μm_eV": 1.48, "onset_above_band_gap_eV": 0.05, "onset_of_direct_absorption_at_10_per_μm_eV": 1.7, "direct_absorption_at_589_nm_per_μm": 12, "efficiency_of_an_ideal_solar_cell_0.5_μm_thick_by_direct_absorption_percent": 31.0}, "ground_state": {"method": "r²SCAN+rVV10", "program": "dft", "energy_above_hull_meV_per_atom": 86, "magnetic_order": "antiferromagnetic", "kind_of_order_is_decided_in_this_method": false}, "notes_on_the_results": {"notes": ["Every transition is moved up by 0.55 eV, which makes the least direct gap 1.45 eV, as in HSE06. That is also its band gap, to within 0.02 eV.", "The transition across r²SCAN+rVV10's least direct gap is forbidden or nearly so: its Kane energy 2|p|²/m is under 0.01 eV. No transition at that point up to 3.0 eV higher has a mean Kane energy of 1 eV.", "Some polarisation reaches 1 per μm at 1.47 eV, and at 1.60 eV all of them do, a spread of 0.14 eV. By axis, it is first reached at 1.48 eV across c and 1.57 eV along c.", "Up to 8 eV, the mean ε₂, smoothed by 0.1 eV, has peaks of 4.2 at 1.8 eV, 3.5 at 3.6 eV and 5.3 at 6.5 eV.", "Light of 589 nm lies above the direct gap, so the index there is the real part of a complex one, which we haven't tested and which can change fast with the wavelength. The mean index doesn't rise from 656 nm to 486, where it is 2.42 and 2.24, so it has no Abbe number.", "Sunlight (AM1.5G) offers 31.4 mA/cm² above the band gap of 1.44 eV, of which a film 500 nm thick on a mirror, with no reflection at its front, absorbs 29.6. With only the radiative loss of a perfect absorber with that gap, a film's efficiency would be 31.0%.", "The order of its spins splits polarisations that the given structure makes alike, so the spread of the onsets is unsure, and the birefringence may owe something to that order.", "The remaining notes are on the crystal's structure and ground state.", "The crystal's relaxation began in space group C2/m with 8 atoms in the primitive cell, and didn't keep that symmetry, though it ended within 0.03 Å of some that it had lacked.", "The ground state's moments on plutonium are the spins alone, without the orbital moments that spin–orbit coupling brings. The real moments on plutonium, and their order, may be quite different, or they may vanish.", "The magnetic order is undecided, since the lowest states are too close to rank with confidence.", "The gap depends on the order: in r²SCAN+rVV10 and on the same k-points, another state, with a net moment of 3.0 μB per formula unit, has a gap that is 0.05 eV narrower."]}, "run_times": {"this_property": ["HSE06 single point with band energies (16 atoms, 18 k-points, bands at 6 k-points, spin-polarised): 18 min on 32 vCPUs (Intel Xeon).", "PBEsol+U single point, 6 runs (16 atoms, 8 k-points, spin-polarised): 60 s to 8.4 min each on 4 vCPUs (Intel Xeon), summing to 30 min.", "PBEsol+U search for the lowest filling of the orbitals (16 atoms, 8 k-points, spin-polarised, light settings): 98 s on 4 vCPUs (Intel Xeon).", "PBEsol+U single point, with its SCF unconverged (16 atoms, 8 k-points, spin-polarised): 1.9 min on 4 vCPUs (Intel Xeon).", "HSE06 single point (16 atoms, 18 k-points, spin-polarised): 25 min on 32 vCPUs (Intel Xeon).", "r²SCAN+rVV10 single point with independent-particle optics, 2 runs (16 atoms, 80 k-points, spin-polarised): 7.2 min (1 k-point for the optics, 51 empty bands) and 9.2 min (115 empty bands, k·p interpolation between the k-points) on 16 vCPUs.", "Together these used 29 vCPU-hours."]}}